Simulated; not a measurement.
{"material": "amorphous SiO₂/largely crystalline HfO₂ with an oxide layer of 75% La and 25% Ba", "family": "dipole layers between amorphous silica and largely crystalline hafnia", "design": {"dopant": "La", "codopant": "Ba", "share": 25}, "added_cations_1e14_per_cm2": {"Ba": 1.81, "La": 5.44}, "method": "Learned potentials made this structure. NEP89 quenched the two films, and PET-MAD relaxed them, and then, with every mass set to 25 u, melted the middle of the stack at 5000 K, held it at 3200 K for 4.5 ps, cooled it to 1400 K in 9 ps and then to 100 K, and relaxed it. r²SCAN at 500 eV (PAW, Γ point, dipole correction) then relaxed it for up to 12 steps, towards 0.12 eV/Å. Atoms tagged 0 stayed where the potentials put them, and those tagged 2 moved as one body. The undoped stacks' and crystalline oxides' values were calculated beforehand in the DFT code, with the same PAW files. A threshold shift is the vacuum step of a blank, which is the same stack with a layer of HfO₂, less this stack's.", "check_against_measurements": "This method missed its check: for six elements, differences between mean shifts were 0.32 V off, where 0.25 was allowed and predicting no change gives 0.44. That supports a large change's direction, and not its size. The other quantities are unchecked. No measured shift was compared for Ba.", "limits": "There is no silicon channel, gate metal or fixed charge, and the layer was put at the interface by hand. The potentials have no explicit long-range electrostatics. PET-MAD's energies favour large dipoles more than r²SCAN's do, so it probably exaggerates differences between layers. The slab's free faces can set its gap. The melt's height is fixed by an assumed volume for each oxide, which the added thickness mostly repeats.", "note": "This is one small glass. Its step scatters from glass to glass by 0.6 to 1.2 V, depending on the layer, so only the mean of many is a prediction. A state's shares are as the DFT code divides it among the atoms, and another division would give other shares.", "zero_of_the_shifts": "The blank only adds HfO₂ to HfO₂, which should shift nothing, yet its vacuum step lies 0.26 ± 0.05 V from that of the stack with no layer, for an unknown cause. So the zero of these shifts is unsure by about that much, and those from the blank were mostly more negative than the measured ones.", "threshold_shift_of_all_cells_V": {"mean": -0.888, "standard_error": 0.074, "cells": 128, "mean_from_the_stack_with_no_layer": -0.624}, "r2SCAN": {"vacuum_step_hafnia_less_silica_eV": -0.516, "slab_gap_eV": 4.081, "highest_filled_state_shares": {"Si": 0.0, "O": 0.95, "Hf": 0.03, "La": 0.01, "Ba": 0.0}, "lowest_empty_state_shares": {"Si": 0.01, "O": 0.17, "Hf": 0.04, "La": 0.77, "Ba": 0.01}, "threshold_shift_V": -0.964, "largest_force_left_eV_per_angstrom": 0.116, "dopants": {"Ba": {"effective_coordination_number": 5.53, "oxygen_bond_angstrom": 2.687, "share_of_its_oxygens_on_Si": 0.55, "share_of_its_oxygens_on_Hf": 0.55}, "La": {"effective_coordination_number": 5.26, "oxygen_bond_angstrom": 2.421, "share_of_its_oxygens_on_Si": 0.43, "share_of_its_oxygens_on_Hf": 0.67}}, "Si_O_Si_bridges": 43, "oxygens_on_one_Si": 11, "O_O_bonds": 0}, "structure_from_the_learned_potentials": {"cell_angstrom": [10.5, 10.5, 29.0], "elements": "Si O Si O O O O O O Si O O Si O O O Si O O O Si O O O Si O O O O O Si O Si Si Si Si Si Si O O O O O Si Si O O O Si O O Si O Si Si O O Si O Si O O O O Si O O O O O Si O O Hf O O O O O O O O Hf Hf O Hf O O Hf O O O O O O O O O Hf Hf Hf Hf Hf Hf Hf O Hf O O O O O Hf Hf Hf Hf O O O Hf O O O Hf O O O Hf O O O O O Hf Hf O O O O Hf O Hf O O O La O O La O O La Ba O La O La La O O O Ba O", "tags": "0010100110000100011111110000010100001110001101101101011001100100011011102112212211121121212121122212121112211112112122112222112222121221121212211111111111111111111", "positions_angstrom": [[4.132, 8.754, 5.741], [2.688, 8.373, 5.039], [9.63, 7.48, 13.43], [7.721, 10.191, 6.102], [3.469, 4.962, 11.28], [3.812, 10.216, 6.349], [1.936, 1.716, 5.86], [2.383, 1.154, 10.854], [7.812, 0.859, 14.568], [5.612, 3.394, 6.453], [0.353, 2.418, 7.949], [10.269, 0.332, 6.455], [8.254, 7.881, 8.276], [9.494, 2.785, 10.161], [8.756, 3.938, 7.712], [3.432, 5.638, 8.159], [9.342, 2.672, 8.543], [4.457, 2.393, 10.142], [3.111, 9.156, 12.572], [8.16, 2.648, 12.523], [3.001, 7.822, 11.628], [5.63, 4.896, 10.267], [2.174, 5.161, 14.241], [1.493, 5.933, 9.649], [0.407, 1.832, 6.411], [3.043, 1.366, 8.129], [9.001, 9.326, 8.259], [4.945, 4.82, 6.03], [0.233, 7.231, 5.361], [6.45, 0.413, 12.375], [9.237, 6.753, 5.799], [3.012, 7.931, 9.964], [8.638, 3.799, 6.085], [2.546, 6.866, 8.784], [3.883, 5.871, 6.604], [1.753, 7.31, 5.887], [2.06, 4.713, 10.564], [5.503, 4.041, 14.46], [2.096, 3.417, 9.614], [9.83, 2.774, 5.584], [2.514, 5.866, 5.709], [5.71, 3.415, 8.057], [1.046, 4.445, 11.875], [1.256, 5.635, 13.049], [7.04, 8.724, 5.883], [7.077, 4.105, 14.912], [1.774, 6.934, 12.197], [8.46, 1.379, 8.065], [5.634, 3.418, 9.647], [9.059, 7.441, 11.9], [4.424, 7.41, 6.629], [8.018, 6.484, 11.113], [5.634, 8.903, 5.079], [5.043, 5.6, 11.661], [8.228, 3.348, 11.053], [9.16, 6.843, 7.422], [8.917, 5.226, 5.371], [2.905, 2.022, 9.613], [7.911, 7.2, 9.67], [3.354, 1.25, 6.56], [6.888, 8.104, 7.405], [8.495, 4.928, 11.073], [7.098, 3.296, 5.788], [4.581, 2.198, 6.049], [8.854, 0.055, 7.215], [0.289, 8.58, 13.723], [9.283, 0.402, 12.449], [1.863, 7.658, 7.506], [10.291, 5.996, 13.648], [4.406, 7.106, 11.965], [7.864, 0.973, 12.926], [8.114, 7.74, 5.136], [9.107, 1.63, 23.906], [8.041, 2.595, 15.726], [6.361, 1.727, 16.629], [6.298, 1.628, 23.957], [9.108, 5.132, 23.904], [1.707, 6.854, 18.457], [1.368, 3.379, 22.145], [3.864, 8.629, 23.908], [8.23, 0.183, 18.081], [2.53, 2.675, 15.828], [4.399, 8.971, 16.879], [10.402, 10.377, 23.533], [10.322, 1.904, 19.46], [4.53, 3.204, 19.816], [3.858, 1.635, 23.902], [4.644, 5.143, 19.308], [7.736, 1.63, 22.434], [5.24, 10.031, 18.431], [3.9, 6.878, 21.948], [9.964, 2.459, 15.079], [9.114, 8.631, 23.907], [4.32, 7.285, 17.965], [2.392, 5.003, 20.396], [3.856, 5.132, 23.908], [6.297, 5.128, 23.958], [3.893, 3.386, 21.948], [9.243, 10.422, 19.834], [5.152, 6.879, 23.533], [1.852, 9.486, 14.484], [2.487, 5.13, 22.432], [8.519, 3.431, 19.604], [1.163, 8.641, 17.592], [3.358, 6.717, 19.658], [6.618, 3.38, 22.144], [10.405, 6.879, 23.529], [4.74, 4.504, 15.832], [8.653, 3.21, 17.542], [5.231, 1.308, 20.274], [2.617, 1.804, 20.287], [9.144, 3.378, 21.95], [1.156, 3.394, 19.86], [4.282, 1.849, 16.076], [7.735, 5.13, 22.433], [6.472, 1.192, 18.613], [9.147, 10.378, 21.949], [1.049, 5.13, 23.955], [0.596, 10.01, 16.062], [3.666, 0.044, 19.727], [1.048, 1.628, 23.961], [6.305, 8.631, 23.959], [6.622, 10.378, 22.141], [5.148, 3.38, 23.531], [7.812, 5.21, 20.242], [3.975, 10.47, 15.388], [6.623, 6.881, 22.147], [5.155, 10.378, 23.532], [1.372, 10.38, 22.145], [3.898, 10.376, 21.95], [0.314, 9.358, 19.282], [9.148, 6.881, 21.947], [3.018, 8.662, 20.315], [2.491, 8.63, 22.433], [2.484, 1.63, 22.434], [6.442, 3.24, 19.028], [4.193, 2.133, 18.103], [1.374, 6.881, 22.139], [2.69, 10.044, 17.964], [10.398, 3.378, 23.534], [8.206, 8.734, 20.264], [7.74, 8.63, 22.434], [1.055, 8.628, 23.956], [7.879, 1.537, 20.285], [1.703, 3.648, 18.033], [8.45, 9.269, 16.14], [8.38, 7.752, 14.389], [9.769, 7.817, 17.347], [9.688, 6.924, 19.672], [6.98, 2.762, 10.233], [4.995, 2.497, 14.211], [2.569, 5.114, 16.431], [6.419, 5.689, 17.635], [2.596, 8.169, 15.927], [0.323, 2.021, 12.816], [1.969, 0.816, 13.699], [4.072, 1.004, 12.467], [0.72, 1.812, 16.919], [6.145, 8.487, 16.082], [6.608, 6.471, 11.859], [5.232, 4.828, 13.1], [6.088, 8.457, 13.446], [10.177, 4.647, 19.616]]}, "structure_after_r2SCAN": {"cell_angstrom": [10.5, 10.5, 29.0], "elements": "Si O Si O O O O O O Si O O Si O O O Si O O O Si O O O Si O O O O O Si O Si Si Si Si Si Si O O O O O Si Si O O O Si O O Si O Si Si O O Si O Si O O O O Si O O O O O Si O O Hf O O O O O O O O Hf Hf O Hf O O Hf O O O O O O O O O Hf Hf Hf Hf Hf Hf Hf O Hf O O O O O Hf Hf Hf Hf O O O Hf O O O Hf O O O Hf O O O O O Hf Hf O O O O Hf O Hf O O O La O O La O O La Ba O La O La La O O O Ba O", "tags": "0010100110000100011111110000010100001110001101101101011001100100011011102112212211121121212121122212121112211112112122112222112222121221121212211111111111111111111", "positions_angstrom": [[4.132, 8.754, 5.741], [2.688, 8.373, 5.039], [9.731, 7.478, 13.363], [7.721, 10.191, 6.102], [3.546, 5.045, 11.173], [3.812, 10.216, 6.349], [1.936, 1.716, 5.86], [2.388, 1.211, 10.852], [7.996, 0.817, 14.402], [5.612, 3.394, 6.453], [0.353, 2.418, 7.949], [10.269, 0.332, 6.455], [8.254, 7.881, 8.276], [9.525, 2.789, 10.148], [8.756, 3.938, 7.712], [3.432, 5.638, 8.159], [9.342, 2.672, 8.543], [4.482, 2.435, 10.139], [3.184, 9.208, 12.48], [8.207, 2.632, 12.48], [3.075, 7.868, 11.559], [5.71, 4.954, 10.198], [2.393, 5.293, 14.164], [1.484, 5.952, 9.64], [0.407, 1.832, 6.411], [3.043, 1.366, 8.129], [9.001, 9.326, 8.259], [4.945, 4.82, 6.03], [0.233, 7.231, 5.361], [6.477, 0.424, 12.274], [9.237, 6.753, 5.799], [3.041, 7.96, 9.902], [8.638, 3.799, 6.085], [2.546, 6.866, 8.784], [3.883, 5.871, 6.604], [1.753, 7.31, 5.887], [2.116, 4.747, 10.535], [5.731, 4.135, 14.344], [2.133, 3.449, 9.58], [9.83, 2.774, 5.584], [2.514, 5.866, 5.709], [5.71, 3.415, 8.057], [1.161, 4.462, 11.873], [1.387, 5.674, 13.02], [7.04, 8.724, 5.883], [7.322, 4.242, 14.696], [1.856, 6.987, 12.15], [8.46, 1.379, 8.065], [5.665, 3.455, 9.641], [9.212, 7.413, 11.817], [4.424, 7.41, 6.629], [8.106, 6.49, 11.095], [5.634, 8.903, 5.079], [5.128, 5.668, 11.586], [8.261, 3.367, 11.038], [9.16, 6.843, 7.422], [8.917, 5.226, 5.371], [2.938, 2.051, 9.606], [7.922, 7.202, 9.661], [3.354, 1.25, 6.56], [6.888, 8.104, 7.405], [8.564, 4.931, 11.048], [7.098, 3.296, 5.788], [4.581, 2.198, 6.049], [8.854, 0.055, 7.215], [0.316, 8.657, 13.665], [9.262, 0.356, 12.123], [1.863, 7.658, 7.506], [10.439, 6.036, 13.645], [4.503, 7.18, 11.852], [7.924, 0.948, 12.77], [8.114, 7.74, 5.136], [9.433, 1.757, 23.67], [8.266, 2.674, 15.443], [6.65, 1.83, 16.428], [6.624, 1.755, 23.72], [9.434, 5.259, 23.667], [1.992, 6.973, 18.293], [1.694, 3.506, 21.908], [4.19, 8.756, 23.671], [8.538, 0.261, 17.853], [2.854, 2.728, 15.614], [4.657, 9.069, 16.697], [10.728, 10.504, 23.296], [10.636, 2.018, 19.196], [4.917, 3.336, 19.627], [4.184, 1.762, 23.666], [5.018, 5.296, 19.186], [8.062, 1.757, 22.197], [5.543, 10.138, 18.214], [4.225, 7.005, 21.711], [10.152, 2.461, 14.738], [9.44, 8.758, 23.67], [4.552, 7.333, 17.702], [2.689, 5.132, 20.156], [4.181, 5.26, 23.671], [6.623, 5.255, 23.721], [4.219, 3.513, 21.711], [9.554, 10.526, 19.613], [5.478, 7.006, 23.297], [1.967, 9.502, 14.345], [2.813, 5.257, 22.195], [8.857, 3.529, 19.316], [1.451, 8.772, 17.464], [3.68, 6.837, 19.468], [6.944, 3.506, 21.907], [10.731, 7.006, 23.292], [5.027, 4.634, 15.722], [8.99, 3.254, 17.224], [5.58, 1.434, 20.074], [2.936, 1.929, 20.069], [9.47, 3.505, 21.713], [1.488, 3.495, 19.611], [4.554, 1.889, 15.949], [8.061, 5.257, 22.196], [6.798, 1.286, 18.394], [9.473, 10.505, 21.713], [1.375, 5.257, 23.718], [0.81, 10.108, 15.952], [3.993, 0.197, 19.509], [1.374, 1.755, 23.724], [6.63, 8.758, 23.722], [6.948, 10.505, 21.905], [5.474, 3.507, 23.294], [8.16, 5.319, 19.99], [4.275, 10.534, 15.132], [6.949, 7.008, 21.91], [5.481, 10.505, 23.295], [1.698, 10.507, 21.908], [4.224, 10.503, 21.714], [0.651, 9.467, 19.153], [9.474, 7.008, 21.71], [3.359, 8.79, 20.071], [2.817, 8.758, 22.197], [2.81, 1.757, 22.197], [6.788, 3.356, 18.768], [4.514, 2.225, 17.948], [1.7, 7.008, 21.903], [3.006, 10.184, 17.739], [10.724, 3.505, 23.297], [8.501, 8.862, 20.043], [8.066, 8.757, 22.198], [1.381, 8.755, 23.72], [8.211, 1.657, 20.046], [2.04, 3.754, 17.795], [8.757, 9.336, 15.939], [8.454, 7.717, 14.288], [10.078, 7.911, 17.187], [10.017, 6.998, 19.458], [7.013, 2.791, 10.214], [5.284, 2.57, 14.112], [2.889, 5.326, 16.333], [6.749, 5.867, 17.433], [2.828, 8.26, 15.751], [0.418, 1.877, 12.456], [2.039, 0.846, 13.625], [4.176, 1.075, 12.507], [0.946, 1.99, 16.596], [6.4, 8.549, 15.96], [6.699, 6.497, 11.839], [5.283, 4.862, 12.996], [6.181, 8.507, 13.388], [10.504, 4.729, 19.294]]}, "run_times": ["melt and quench of 2 cells with the learned potential PET-MAD, 64 runs (163 atoms): 2,052 to 6,384 s each on 4 vCPUs (AMD EPYC, Intel Xeon).", "r²SCAN relaxation, 128 runs (163 atoms): 150 to 1,364 s each on 16 vCPUs (AMD EPYC, Intel Xeon).", "HSE06 single point, 4 runs (163 atoms): 572 to 714 s each on 16 vCPUs (AMD EPYC)."]}